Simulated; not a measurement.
{"step": "CH3CCCHCCHCH* → CHCHCCHC* + CH3C*", "face": "CoSi₂(110)", "about": "Part of a network of reactions for the thermal atomic layer deposition of CoSi2 on itself. The slab was cut from the crystal at rev-vdW-DF2's lattice (a = 5.349 Å), and is 7.6 Å thick, with its lowest 60% of atoms held and Co and Si outermost. In rev-vdW-DF2 its surface energy is 16% above that of the lowest face that was tried, (111), at chemical potentials midway between those of the film's equilibria with its two neighbouring solids. In rev-vdW-DF2's tests of this slab with Cl, CO and an adatom, a finer k-mesh than the energies' moved an energy of adsorption by up to 0.03 eV (1.8%), a wider cell (where the site was the same) by 0.02 eV (1.3%), and more held layers by 0.03 eV (1.8%), where the percentages are of those energies' mean size.", "method": "Plane-wave PAW DFT in our DFT code. rev-vdW-DF2 made the structures and vibrations, from starts that learned potentials proposed, and r²SCAN+rVV10, optB88-vdW and RPBE are single points on those structures. optB88-vdW is close kin to rev-vdW-DF2, so their agreement shows little, and RPBE has no dispersion, so it binds large fragments too weakly. A star marks what is adsorbed. Each fragment is alone in its cell on a clean face, where a film that grows is crowded and rough. Energies are electronic, with no zero-point energy unless they say so. The slab is Co30Si60, with its lowest 54 atoms held, in a cell of 1.21 nm² by 25 Å, with a dipole correction. Its k-mesh is 2×2 shifted for structures and 3×3 shifted for energies, which are extrapolated from a Gaussian smearing of 0.2 eV. Each energy had a search for lower electronic states. rev-vdW-DF2's also tested for a magnet, and the other methods have spin only where it found one. Wavenumbers are with the slab held still, so by the reduced mass the stretch of a bond to one of its atoms is too low, by up to about half where that atom is much the lighter. Reactants and products are each at their lowest found, and apart, from runs that aren't among those timed here. Atoms count as bonded within 1.22 times the sum of their covalent radii plus 0.1 Å, and hollows of different stacking aren't told apart.", "search": "The learned potential PET-MAD began 18 scans and 40 guesses with the bonds half made, and refined the lowest, which it also tried at 24 other places. Another learned potential climbed from 32 copies of the lowest tops. DFT tried 3 of the lowest paths, and a lower one may exist. Moves between sites and conformers are taken to be faster than the step. One calculator jumped between all these structures, which is the likely cause of any warning on its trajectory's energy.", "known_errors": ["Against 15 barriers of small molecules on Ru, Rh, Ir and NiAl, derived from measurements (three are those of functionals that match molecular beams, one of them RPBE), the mean absolute error was 0.41 eV (46% of the mean size) in rev-vdW-DF2, 0.50 (55%) in r²SCAN+rVV10, 0.35 (39%) in optB88-vdW and 0.16 (18%) in RPBE. On average rev-vdW-DF2 put the 7 from the gas 0.56 eV (77%) too low, the 5 splittings on the surface 0.29 eV (31%) too low and the 3 recombinations 0.28 eV (22%) too high. In rev-vdW-DF2, 29 differences between them of over 0.2 eV (0.87 on average) were 58% off, and 86% had the right sign. So rev-vdW-DF2 missed our pass mark (0.2 eV and 25%, with differences under 50% off and 85% right in sign). RPBE met it. Trends between faces are barely tested. No measured case had a halogen, a precursor or a large ligand, or was on Mo or a silicide.", "A random 162 steps were searched again on PET-MAD alone, about three times as hard and from another seed. In rev-vdW-DF2 its top was over 0.1 eV lower (about 14% of a typical barrier) in 24, and that much higher in 11. Only 10 of the lower ones were converged saddles that lead to the products, and those were at most 0.5 eV lower.", "As a test of the program alone, VASP made r²SCAN+rVV10 single points on the same structures for 1099 steps of smaller fragments without spin. Its barriers differed from our DFT code's by a mean 0.004 eV (0.6% of their mean size), and by at most 0.03."], "outcome": "The top is a saddle that was converged on DFT's forces, with a negative curvature along its mode. DFT relaxations from its two sides gave the structures before and after it. Those could stop at 0.05 eV/Å, so either may be a shelf and no true minimum.", "top_above_the_reactants_eV": {"rev-vdW-DF2": 1.07, "r²SCAN+rVV10": 1.11, "optB88-vdW": 1.09, "RPBE": 1.26, "range": "0.19 eV, 17% of their mean size (0.04 eV without RPBE)"}, "reaction_energy_eV": {"rev-vdW-DF2": 0.03, "r²SCAN+rVV10": -0.14, "optB88-vdW": 0.1, "RPBE": 0.12, "range": "0.26 eV, of values near zero (0.24 eV without RPBE)", "signs": "differ"}, "rates": {"about": "By transition-state theory, at kT/h over the highest in free energy of the top and the two sides, with no tunnelling, diffusion or count of equivalent paths. Where two fragments meet, a constant is per site, and is to be multiplied by both coverages. The adsorbate's atoms vibrate harmonically on a rigid slab, with imaginary modes and those under 50 cm⁻¹ raised to that, which understates the entropy of what is loosely bound.", "°C": [200, 300, 400], "forward": {"rev-vdW-DF2_zero_point_change_to_the_top_eV": -0.03, "rev-vdW-DF2_prefactor_over_the_top_at_300_°C_per_s": "8.4e+11", "log10_rate_constant_per_s": {"rev-vdW-DF2": [0.9, 2.8, 4.2], "r²SCAN+rVV10": [0.3, 2.4, 3.8], "optB88-vdW": [0.6, 2.6, 4.0], "RPBE": [-1.2, 1.1, 2.7], "range": [2.1, 1.7, 1.5], "range_without_RPBE": [0.6, 0.4, 0.4]}}, "backward": {"rev-vdW-DF2_zero_point_change_to_the_top_eV": 0.0, "rev-vdW-DF2_prefactor_over_the_top_at_300_°C_per_s": "1.7e+12", "log10_rate_constant_per_s": {"rev-vdW-DF2": [1.2, 3.1, 4.5], "r²SCAN+rVV10": [-1.1, 1.2, 2.8], "optB88-vdW": [1.7, 3.5, 4.8], "RPBE": [0.0, 2.2, 3.7], "range": [2.8, 2.3, 2.0], "range_without_RPBE": [2.8, 2.3, 2.0]}}}, "in_rev-vdW-DF2": {"apart": {"CH3CCCHCCHCH*": "C to 1 Co and 1 Si (×3); C to 1 Co (×2)", "CH3C*": "C to 2 Co and 2 Si", "CHCHCCHC*": "C to 1 Co and 1 Si (×3); C to 1 Co"}, "along_the_path": {"before": {"eV_against_the_top_on_the_structures_mesh": -0.97, "parting_C8–C9_Å": 1.47, "bonded": "C to 1 Co and 1 Si (×4); C to 1 Co"}, "top": {"eV_against_the_top_on_the_structures_mesh": 0.0, "parting_C8–C9_Å": 2.11, "bonded": "C to 1 Co and 1 Si (×3); C to 1 Co; C to 1 Co and 2 Si"}, "after": {"eV_against_the_top_on_the_structures_mesh": -0.7, "parting_C8–C9_Å": 3.02, "bonded": "C to 1 Co and 1 Si (×3); C to 1 Co; C to 2 Co and 2 Si"}}, "at_the_top": {"bonds_to_the_slab_Å": {"C1–Si(s)": [1.87], "C1–Co(s)": [2.07], "C3–Co(s)": [2.08], "C5–Si(s)": [1.87], "C5–Co(s)": [2.15], "C8–Si(s)": [1.88], "C8–Co(s)": [1.97], "C9–Co(s)": [1.86], "C9–Si(s)": [1.89, 2.22]}, "own_bonds_Å": {"C1–C3": 1.42, "C3–C5": 1.43, "C5–C6": 1.46, "C6–C8": 1.36, "C9–C10": 1.51}, "bader_charge_e": -3.31, "bader_charges_e": {"C1": -0.82, "C3": -0.08, "C5": -0.75, "C6": -0.01, "C8": -0.85, "C9": -1.01, "C10": 0.05}, "work_function_eV": {"clean": 5.09, "with_it": 4.49}, "d_band_centre_of_the_bonded_atoms_when_clean_eV": -1.17, "largest_move_of_a_slab_atom_Å": 0.6, "wavenumbers_cm-1": "324i 170 173 208 212 257 293 372 383 412 455 471 493 554 572 590 679 793 813 907 972 1016 1035 1079 1147 1186 1244 1272 1344 1378 1412 1419 1455 2918 2945 2976 3003 3009 3041", "structure_Å": "C1 0.00 0.00 1.54; H2 0.67 0.72 2.03; C3 -1.30 -0.16 2.10; H4 -1.58 0.43 2.98; C5 -2.32 -0.91 1.43; C6 -3.73 -0.73 1.74; H7 -3.95 0.12 2.41; C8 -4.73 -1.44 1.15; C9 -6.34 -0.08 1.28; C10 -6.71 0.01 2.73; H11 -7.40 0.85 2.91; H12 -7.18 -0.91 3.09; H13 -5.81 0.20 3.35; Co(s) -1.42 0.54 0.14; Si(s) 0.56 -1.01 0.07; Si(s) -1.84 -1.91 -0.08; Co(s) -6.37 -1.48 0.05; Si(s) -4.49 -2.88 -0.05; Si(s) -5.70 1.35 0.23; Si(s) -8.12 0.14 -0.04"}}, "run_times": ["a search for a fragment's poses with the learned potential PET-MAD (103 atoms): 1,179 s on 16 vCPUs (Intel Xeon).", "a search for a step's saddles with the learned potential PET-MAD (103 atoms): 1,636 s on 16 vCPUs (AMD EPYC).", "rev-vdW-DF2 search for a saddle and its ends in our DFT code, with the learned potential PET-MAD choosing the steps, 2 runs (103 atoms): 505 to 693 s each on 16 vCPUs (AMD EPYC, Intel Xeon).", "rev-vdW-DF2 relaxation of a slab in our DFT code (90 atoms): 25 s on 16 vCPUs (AMD EPYC).", "rev-vdW-DF2 single point on a slab in our DFT code, with a search for lower electronic states, 3 runs (90 to 103 atoms): 59 to 470 s each on 16 vCPUs (AMD EPYC, Intel Xeon).", "r²SCAN+rVV10 single point on a slab in our DFT code, with a search for lower electronic states, 2 runs (90 to 103 atoms): 132 to 163 s each on 16 vCPUs (AMD EPYC).", "optB88-vdW single point on a slab in our DFT code, with a search for lower electronic states, 2 runs (90 to 103 atoms): 57 to 154 s each on 16 vCPUs (AMD EPYC, Intel Xeon).", "RPBE single point on a slab in our DFT code, with a search for lower electronic states, 2 runs (90 to 103 atoms): 35 to 38 s each on 16 vCPUs (AMD EPYC).", "searches for saddles and their ends with a learned potential, and not DFT (103 atoms): 22 s on one shared H100.", "rev-vdW-DF2 force constants of an adsorbate by finite differences in our DFT code, 3 runs (103 atoms): 319 to 1,170 s each on 16 vCPUs (AMD EPYC, Intel Xeon)."]}